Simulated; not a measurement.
{"title": "HCl replacing H on (*O)₃SiH, on α-cristobalite SiO₂(101) with 4.9 single silanols per nm²", "sort": "exchange of an end group", "process": "chemical etching, by neutral molecules or atoms in a vacuum, with no ions, light or solvent", "equation": "(*O)₃SiH + HCl(g) → (*O)₃SiCl + H₂(g)", "notation": "A star marks an atom that is bound to the rest of the solid, a dot a dangling bond, and (g) one molecule or atom in the gas.", "surface": "α-cristobalite SiO₂(101) with 4.9 single silanols per nm². On the reacting Si atom, H took the place of OH.", "molecules": ["HCl, hydrogen chloride"], "series": [{"series": "A molecule breaks one of a surface atom's bonds (the proton's relay: none; the surface: α-cristobalite SiO₂(101) with 4.9 single silanols per nm²; the site: 1; the bond: to H; the atom's end groups: H; the atom's bonds to the solid: 3)", "what_changes": "the etchant", "here": "HCl"}, {"series": "A molecule breaks one of a surface atom's bonds (the etchant: HCl; the proton's relay: none; the surface: α-cristobalite SiO₂(101) with 4.9 single silanols per nm²; the site: 1; the atom's bonds to the solid: 3; the kind of bond: an end group's)", "what_changes": "the atom's end groups", "here": "H, bond to H"}, {"series": "A molecule breaks one of a surface atom's bonds (the etchant: HCl; the proton's relay: none; the atom's end groups: H; the atom's bonds to the solid: 3; the kind of bond: an end group's)", "what_changes": "the surface and its site", "here": "α-cristobalite SiO₂(101) with 4.9 single silanols per nm²; site 1; (*O)₃SiH; bond to H"}], "method": {"slab": "The slab was cut from the bulk crystal, with two sheets of tetrahedra. Its lowest layers are held at the bulk's places, and their cut bonds are capped with H. Its top was annealed with the learned potential PET-MAD-S 1.6, and r²SCAN+rVV10 then chose among several forms. For this record DFT relaxed all but the 40 held atoms of the slab's 111 (Si₃₂H₁₆O₆₃), in a periodic cell of 12.86 by 12.86 Å at 99° (1.63 nm²) that is 25 Å high. The cell's sides and the held atoms' places were set beforehand, with our DFT code, another plane-wave PAW code.", "dft": "Plane-wave PAW DFT in VASP 6.6.1, with a cutoff of 500 eV, the Γ point alone, Gaussian smearing of 0.01 eV and a dipole correction. Each gas is one molecule in a box, at the same cutoff. The PAW datasets are VASP's Cl_h, H_GW, O_GW_new and Si, whose projectors are applied in real space on slabs. Structures were converged on r²SCAN+rVV10's own forces, to 0.03 eV/Å unless a doubt says otherwise, by our optimiser, in which a learned potential only chooses the next point. Each energy is then a single point from a fresh start, with its total moment held at a whole number. Where a closed shell on a slab had orbitals that polarise easily, or a narrow gap, a start with opposed moments was tried too, and a triplet if that won, if the gap was narrow or, in r²SCAN+rVV10, if one atom had filled and empty levels close together. A molecule with a small gap was tried at other total moments. Other methods began from r²SCAN+rVV10's moments, and on a slab kept an open shell's total. The lowest state is given, and that search can miss a lower one. The values in HSE06-D3(BJ), rev-vdW-DF2 and RPBE are such single points on r²SCAN+rVV10's structures, and not those methods' own minima or saddles. RPBE has no dispersion term, so can put a state that dispersion binds, as it does a large adsorbed molecule, far too high. Short launches in RPBE start each run, seed its spins, and print the charges of r²SCAN+rVV10's orbitals, which they then hold still. Their energies and forces, of which VASP can warn, aren't used. HSE06's exact exchange is on VASP's coarser grid (PRECFOCK = Fast), which by an estimate puts about 1% of such cases off by 0.02 to 0.05 eV, or over 10% of a small value.", "search": "Paths were searched with the potential PET-MAD (PET-MAD-S 1.6, learned from r²SCAN without spin), with D3(BJ) added. From 1 choice of reacting atoms it relaxed 179 poses with the bonds half made, tried to climb from 26 of them to saddles, and drove the bonds from 16 other starts, and found 42 paths, repeats included. 6 of the lowest paths were then tried in DFT. The record gives one that runs downhill from the gas if there is one, and otherwise the lowest, preferring those without side reactions. Each saddle has a negative curvature in DFT, and was followed down on both sides. A lower path, or another reaction altogether, may exist. Any barrier between the gas and the path's start wasn't searched for in DFT. Beside those counts, a second search from 40 new starts, with another learned potential, offered DFT two further paths. The lowest product was also sought by a second search, from new starts.", "clusters": "A value “on a cluster” is the slab's in HSE06-D3(BJ), plus the named method's less HSE06-D3(BJ)'s on H5ClO3Si, which is cut from each structure around the reacting atoms, with H on its 3 cut bonds. A gas is its own cluster. Those runs are PySCF's, all-electron and scalar-relativistic (X2C), with density fitting and no counterpoise correction. The functionals are in x2c-TZVPPall with added diffuse functions, and the VV10 and rVV10 terms are evaluated on densities that were converged without them. CCSD(T) is on restricted Hartree–Fock orbitals in x2c-TZVPPall, with a frozen core, and without the empty natural orbitals that MP2 and HSE06 hardly fill. MP2 adds those orbitals and the step to x2c-QZVPPall with diffuse functions, without extrapolating. Whatever the cluster leaves out, such as most of a molecule's binding by dispersion, stays the hybrid's. As a test of the cut, the change from r²SCAN+rVV10 to HSE06-D3(BJ) in the barrier differs by 0.03 eV between cluster and slab, or 2% of that value. In six steps of deposition, ωB97M-V's values on a cluster lay a mean 0.07 eV (6%) from its values on the whole slab in our DFT code, mostly binding more, and 0.19 eV (25%) for one adsorption.", "zero_point_terms": "They are harmonic, from the vibrations of 7 atoms at and around the reacting bonds, with all the others held. DFT's are from central differences of 0.03 Å, which soften the turning of an X–H, so that a free H₂'s or HF's reads up to about 200i cm⁻¹. "}, "known_errors": ["Where 17 saddles from the same search were set against experiments, mostly for small molecules on silicon and metals, r²SCAN+rVV10's energy from the gas was off by 0.38 eV on average (70% of their mean size), and too low in 16. Against seven measured activation energies of eliminations from silanes, halodisilanes and germanes in the gas, r²SCAN+rVV10 with zero-point terms was off by 0.18 eV on average (8%), and missed our mark on the changes between like reactions (0.28 eV off, or about 100% of their mean size). On those molecules ωB97M-V (7%) and CCSD(T) (5%) met our marks. The highest step of one atom's removal didn't predict the measured activation energies of eight whole etches of Si and SiO₂, and missed our mark. Three of those, all by halogens or their atoms, had a stage for which no path to a stable product was found, and the other five were off by 0.8 eV on average (about 80%). These checks, and any counts of repeated searches, are from calculations in our DFT code, another code. The quickest 26 of 28 steps that were searched afresh in both codes had the same sort of outcome, though in one a search found only a part of the path. Their r²SCAN+rVV10 barriers and other energies differed by a mean 0.018 eV (under 2%), and by at most 0.05 eV but for two reaction energies (0.13 and 0.28 eV), whose searches probably found different products. The other 2 weren't compared.", "In a random 44 steps with a whole barrier, a harder search from another seed moved that by a mean 0.04 eV (3%), and lowered no highest saddle by over 0.05 eV, but in two it found only a barrier 0.3 or 0.5 eV (5 or 48%) higher. Of eight with a partial or stray path, it lowered one by 1.05 eV (75% of those barriers' mean). Of 11 with no barrier, it gave a saddle in one. ", "Energies are electronic ones, extrapolated to no smearing, with no zero-point, thermal or entropy terms and no spin–orbit coupling. They hold for this slab and coverage, and the slab's size wasn't varied for this case."], "reacting_bonds": {"mechanism_searched": "The reacting Si atom gains Cl, and the H atom from which it parts gains H.", "site_and_mechanism": "directly", "bonds_to_form": ["Si81–Cl112", "H111–H113"], "bonds_to_break": ["Cl112–H113", "Si81–H111"]}, "outcome": "One saddle was found on the path.", "values": [{"quantity": "barrier", "definition": "The energy of the saddle less that of the adsorbed complex. The path itself starts 0.31 eV above the latter, and no barrier between those two was calculated.", "eV": {"r²SCAN+rVV10": 1.71, "CCSD(T) on a cluster": 2.04, "HSE06-D3(BJ)": 1.8, "rev-vdW-DF2": 1.73, "RPBE": 1.92, "ωB97M-V on a cluster": 1.93}, "agreement": "The slab's 3 methods with dispersion span 0.09 eV, or 5% of r²SCAN+rVV10's value.", "zero_point_term_to_add_eV": {"r²SCAN+rVV10": -0.03}}, {"quantity": "saddle's energy from the gas", "definition": "The energy of the saddle less that of the reactants apart. It's negative where the saddle lies below the gas's level.", "eV": {"r²SCAN+rVV10": 1.22, "CCSD(T) on a cluster": 1.56, "HSE06-D3(BJ)": 1.3, "rev-vdW-DF2": 1.26, "RPBE": 1.75, "ωB97M-V on a cluster": 1.44}, "agreement": "The slab's 3 methods with dispersion agree on the sign, and span 0.08 eV, or 7% of r²SCAN+rVV10's value. RPBE, without dispersion, has the same sign as r²SCAN+rVV10.", "zero_point_term_to_add_eV": {"r²SCAN+rVV10": 0.03}}, {"quantity": "reverse barrier", "definition": "The energy of the saddle less that of the path's end.", "eV": {"r²SCAN+rVV10": 2.24, "CCSD(T) on a cluster": 2.54, "HSE06-D3(BJ)": 2.28, "rev-vdW-DF2": 2.2, "RPBE": 2.39, "ωB97M-V on a cluster": 2.44}, "agreement": "The slab's 3 methods with dispersion span 0.08 eV, or 4% of r²SCAN+rVV10's value.", "zero_point_term_to_add_eV": {"r²SCAN+rVV10": 0.1}}, {"quantity": "adsorption energy", "definition": "The energy of the adsorbed complex less that of the reactants apart. It's negative where the gas binds, before it reacts. Only places near the reacting sites were searched.", "eV": {"r²SCAN+rVV10": -0.49, "CCSD(T) on a cluster": -0.48, "HSE06-D3(BJ)": -0.5, "rev-vdW-DF2": -0.47, "RPBE": -0.17, "ωB97M-V on a cluster": -0.48}, "agreement": "The slab's 3 methods with dispersion agree on the sign, and span 0.03 eV, or 6% of r²SCAN+rVV10's value. RPBE, without dispersion, has the same sign as r²SCAN+rVV10.", "zero_point_term_to_add_eV": {"r²SCAN+rVV10": 0.05}}, {"quantity": "reaction energy", "definition": "The energy of the products apart less that of the reactants apart. It's negative where the step releases energy. The surface after was relaxed from this path's end, and may not be in its lowest form.", "eV": {"r²SCAN+rVV10": -0.95, "CCSD(T) on a cluster": -0.9, "HSE06-D3(BJ)": -0.89, "rev-vdW-DF2": -0.87, "RPBE": -0.68, "ωB97M-V on a cluster": -0.91}, "agreement": "The slab's 3 methods with dispersion agree on the sign, and span 0.08 eV, or 8% of r²SCAN+rVV10's value. RPBE, without dispersion, has the same sign as r²SCAN+rVV10.", "zero_point_term_to_add_eV": {"r²SCAN+rVV10": -0.11}}, {"quantity": "reaction energy before anything leaves", "definition": "The energy of the path's end less that of the reactants apart.", "eV": {"r²SCAN+rVV10": -1.02, "CCSD(T) on a cluster": -0.97, "HSE06-D3(BJ)": -0.98, "rev-vdW-DF2": -0.94, "RPBE": -0.65, "ωB97M-V on a cluster": -0.99}, "agreement": "The slab's 3 methods with dispersion agree on the sign, and span 0.08 eV, or 8% of r²SCAN+rVV10's value. RPBE, without dispersion, has the same sign as r²SCAN+rVV10.", "zero_point_term_to_add_eV": {"r²SCAN+rVV10": -0.07}}, {"quantity": "desorption energy of what leaves", "definition": "The energy of the products apart less that of the path's end. It includes the surface's relaxation afterwards, and no barrier to it was searched for.", "eV": {"r²SCAN+rVV10": 0.07, "CCSD(T) on a cluster": 0.08, "HSE06-D3(BJ)": 0.09, "rev-vdW-DF2": 0.07, "RPBE": -0.03, "ωB97M-V on a cluster": 0.08}, "agreement": "The slab's 3 methods with dispersion agree on the sign, and span 0.02 eV.", "zero_point_term_to_add_eV": {"r²SCAN+rVV10": -0.04}}], "rate_constants": {"about": "log₁₀ of rates in s⁻¹ over one saddle at one site, by harmonic transition-state theory. Each takes its method's energies, and r²SCAN+rVV10's quantum vibrations of the atoms that the zero-point terms cover, with those under 50 cm⁻¹ raised to that. The spread is that of the methods with dispersion. It isn't the whole error, since tunnelling, other paths, anharmonic motion and the other atoms' entropy are left out. None is given where a barrier is too low for the theory, or from a molecule that the method binds by under 3kT. They haven't been checked against measurements, and aren't rates of growth or etching.", "tables": [{"of": "From the gas over the saddle. It's for a free site and an ideal gas at 1 Torr, and holds while adsorbed molecules mostly desorb again. None is given where they would mostly fill the site.", "rates": [{"celsius": 25, "log10_per_second": {"r²SCAN+rVV10": -18.6, "CCSD(T) on a cluster": -24.3, "HSE06-D3(BJ)": -19.9, "rev-vdW-DF2": -19.2, "RPBE": -27.5, "ωB97M-V on a cluster": -22.3}, "spread_in_decades": 5.7}, {"celsius": 250, "log10_per_second": {"r²SCAN+rVV10": -9.5, "CCSD(T) on a cluster": -12.8, "HSE06-D3(BJ)": -10.3, "rev-vdW-DF2": -9.8, "RPBE": -14.6, "ωB97M-V on a cluster": -11.6}, "spread_in_decades": 3.3}, {"celsius": 600, "log10_per_second": {"r²SCAN+rVV10": -4.6, "CCSD(T) on a cluster": -6.5, "HSE06-D3(BJ)": -5.0, "rev-vdW-DF2": -4.8, "RPBE": -7.6, "ωB97M-V on a cluster": -5.8}, "spread_in_decades": 1.9}]}, {"of": "From the adsorbed complex over the saddle. The molecule can desorb instead, so this doesn't rank gases by how readily they react.", "rates": [{"celsius": 25, "log10_per_second": {"r²SCAN+rVV10": -16.4, "CCSD(T) on a cluster": -22.0, "HSE06-D3(BJ)": -17.8, "rev-vdW-DF2": -16.7, "RPBE": -19.9, "ωB97M-V on a cluster": -20.0}, "spread_in_decades": 5.6}, {"celsius": 250, "log10_per_second": {"r²SCAN+rVV10": -4.1, "CCSD(T) on a cluster": -7.3, "HSE06-D3(BJ)": -4.9, "rev-vdW-DF2": -4.3, "RPBE": null, "ωB97M-V on a cluster": -6.2}, "spread_in_decades": 3.2}, {"celsius": 600, "log10_per_second": {"r²SCAN+rVV10": 2.5, "CCSD(T) on a cluster": 0.6, "HSE06-D3(BJ)": 2.0, "rev-vdW-DF2": 2.4, "RPBE": null, "ωB97M-V on a cluster": 1.2}, "spread_in_decades": 1.9}]}]}, "notes": ["A separate search over sites and conformers found no product of this equation alone that lies more than 0.05 eV below this path's."], "states": {"about": "All of these are r²SCAN+rVV10's, unless a key names another method. An atom's number is its place in the cell, and a bonded neighbour is any atom within about 1.3 times the sum of the covalent radii, which at a saddle can be a mere contact. Energies count from the surface before the step, with any arriving gas far away. An imaginary wavenumber is from DFT's curvature along a direction that the optimiser's model gave, so its size is roughly a lower limit. Stiff vibrations are the harmonic ones above 1300 cm⁻¹, of the atoms around the reacting bonds alone. A slab's gap and edges are those of the whole thin slab at its k-points, surface states and underside included, so they aren't the material's own. Where a molecule has no bound empty level, its LUMO is a state of its box. The dipole is the whole cell's, and is positive where its positive end is on top. Bader's charges are from VASP's smooth valence density, in basins that critic2 found, and in tests lay up to 0.23 e from those of our DFT code (about 6% of Si's, and 10% of H's). ", "in_order": [{"state": "the surface before the step", "is": "a minimum", "lengths_Å": {"Si81–H111": 1.46}, "stiff_vibrations_per_cm": [2311], "bonded_neighbours_Å": {"Si81": "H111 1.46, O85 1.62, O78 1.63, O57 1.63", "H111": "Si81 1.46"}, "bader_charges_e": {"Si81": 3.11, "H111": -0.65}, "gap_eV": {"r²SCAN+rVV10": 6.71, "HSE06-D3(BJ)": 7.73}, "band_edges_from_the_vacuum_eV": {"r²SCAN+rVV10": {"highest_filled": -8.08, "lowest_empty": -1.38}, "HSE06-D3(BJ)": {"highest_filled": -9.0, "lowest_empty": -1.27}}, "dipole_e_Å": 0.05}, {"state": "the arriving gas", "is": "a molecule of HCl", "lengths_Å": {"Cl112–H113": 1.28}, "stiff_vibrations_per_cm": [2979], "bonded_neighbours_Å": {"Cl112": "H113 1.28", "H113": "Cl112 1.28"}, "bader_charges_e": {"Cl112": -0.3, "H113": 0.3}, "homo_lumo_gap_eV": {"r²SCAN+rVV10": 7.79, "HSE06-D3(BJ)": 8.3}}, {"state": "the adsorbed complex", "is": "a minimum off the path, the lowest that was found with the gas whole, which may lie at another site", "energy_eV": -0.49, "lengths_Å": {"Cl112–H113": 1.32, "H113–O97": 1.73, "Cl112–H102": 2.33}, "stiff_vibrations_per_cm": [2306, 2443], "bonded_neighbours_Å": {"O97": "H101 0.97, Si73 1.64", "H102": "O98 0.97", "Cl112": "H113 1.32", "H113": "Cl112 1.32"}, "bader_charges_e": {"O97": -1.47, "H102": 0.66, "Cl112": -0.43, "H113": 0.41, "sum over the atoms from the gas": -0.01}, "gap_eV": {"r²SCAN+rVV10": 6.73, "HSE06-D3(BJ)": 7.64}, "dipole_e_Å": -0.16}, {"state": "the path's start", "is": "a minimum", "energy_eV": -0.18, "lengths_Å": {"Si81–Cl112": 4.3, "H111–H113": 1.72, "Cl112–H113": 1.29, "Si81–H111": 1.48}}, {"state": "the saddle", "is": "a saddle", "energy_eV": 1.22, "lengths_Å": {"Si81–Cl112": 2.85, "H111–H113": 0.84, "Cl112–H113": 1.82, "Si81–H111": 1.74}, "angles_deg": {"H113–Cl112–Si81": 39, "H111–Si81–Cl112": 66, "Cl112–H113–H111": 173, "Si81–H111–H113": 82}, "imaginary_wavenumber_per_cm": 484, "stiff_vibrations_per_cm": [1403, 3021], "bonded_neighbours_Å": {"Si81": "O57 1.59, O78 1.59, O85 1.60, H111 1.74, H113 1.83", "H111": "H113 0.84, Si81 1.74", "Cl112": "none", "H113": "H111 0.84, Si81 1.83"}, "bader_charges_e": {"Si81": 3.17, "H111": -0.27, "Cl112": -0.67, "H113": 0.19}, "gap_eV": {"r²SCAN+rVV10": 5.5, "HSE06-D3(BJ)": 6.35}, "dipole_e_Å": -0.33}, {"state": "the path's end", "is": "a minimum", "energy_eV": -1.02, "lengths_Å": {"Si81–Cl112": 2.04, "H111–H113": 0.75, "Cl112–H113": 3.37, "Si81–H111": 3.6}, "stiff_vibrations_per_cm": [4334], "bonded_neighbours_Å": {"Si81": "O85 1.61, O57 1.61, O78 1.61, Cl112 2.04", "H111": "H113 0.75", "Cl112": "Si81 2.04", "H113": "H111 0.75"}, "bader_charges_e": {"Si81": 3.18, "H111": 0.01, "Cl112": -0.76, "H113": -0.01}, "gap_eV": {"r²SCAN+rVV10": 6.61, "HSE06-D3(BJ)": 7.67}, "dipole_e_Å": -0.06}, {"state": "the surface after the step", "is": "a minimum", "lengths_Å": {"Si81–Cl112": 2.05}, "bonded_neighbours_Å": {"Si81": "O85 1.61, O57 1.61, O78 1.61, Cl112 2.05", "Cl112": "Si81 2.05"}, "bader_charges_e": {"Si81": 3.18, "Cl112": -0.76}, "gap_eV": {"r²SCAN+rVV10": 6.58, "HSE06-D3(BJ)": 7.63}, "band_edges_from_the_vacuum_eV": {"r²SCAN+rVV10": {"highest_filled": -8.11, "lowest_empty": -1.54}, "HSE06-D3(BJ)": {"highest_filled": -9.05, "lowest_empty": -1.42}}, "dipole_e_Å": -0.08}, {"state": "the leaving gas", "is": "a molecule of H₂", "lengths_Å": {"H111–H113": 0.74}, "stiff_vibrations_per_cm": [4377], "bonded_neighbours_Å": {"H111": "H113 0.74", "H113": "H111 0.74"}, "bader_charges_e": {"H111": 0.02, "H113": -0.02}, "homo_lumo_gap_eV": {"r²SCAN+rVV10": 10.86, "HSE06-D3(BJ)": 11.46}}]}, "structures": {"about": "Positions in Å of the reacting groups and the atoms that hold them, with the vacuum along +z. The minima and saddles are r²SCAN+rVV10's. The slab is periodic in its plane, so two bonded atoms may be printed a cell apart.", "the path's start": "O57 5.28 11.11 11.70; O78 3.74 13.10 12.42; Si81 5.10 12.31 12.78; O85 6.36 13.31 12.82; H111 4.96 11.75 14.14; Cl112 3.39 9.83 15.85; H113 4.01 10.73 15.15", "the saddle": "O57 5.34 11.16 11.78; O78 3.71 13.11 12.43; Si81 5.11 12.42 12.73; O85 6.40 13.36 12.79; H111 5.13 12.93 14.39; Cl112 4.11 10.49 14.56; H113 4.83 12.16 14.51", "the path's end": "O57 5.30 11.12 11.66; O78 3.77 13.10 12.42; Si81 5.12 12.29 12.76; O85 6.38 13.28 12.83; H111 4.21 15.16 14.74; Cl112 4.90 11.42 14.60; H113 4.62 14.73 15.18"}, "run_times": ["search for the step's paths with the learned potential PET-MAD and D3(BJ) (113 atoms): 4,690 s on 16 vCPUs (AMD EPYC).", "starts for a second search with the learned potential PET-MAD and D3(BJ) (113 atoms): 352 s on 8 vCPUs (AMD EPYC).", "searches for saddles and their ends with a learned potential, and not DFT (113 atoms): 37 s on one shared H100.", "single points on a second search's paths with the learned potential PET-MAD and D3(BJ) (113 atoms): 158 s on 4 vCPUs (AMD EPYC).", "search for the lowest product with the learned potential PET-MAD and D3(BJ) (113 atoms): 285 s on 16 vCPUs (Intel Xeon).", "first guesses at the step's saddles with the learned potential PET-MAD and D3(BJ) (113 atoms): 236 s on 16 vCPUs (Intel Xeon).", "relaxations with a learned potential, and not DFT (111 atoms): 19 s on one shared H100.", "checks of the proposed structures with the learned potential PET-MAD and D3(BJ) (113 atoms): 39 s on 8 vCPUs (Intel Xeon).", "single points of a molecule or a capped cluster in HSE06-D3(BJ), ωB97M-V, r²SCAN+rVV10, in a triple-zeta basis, in PySCF, 7 runs (2 to 10 atoms): 6 to 61 s each on 8 vCPUs (AMD EPYC, Intel Xeon).", "CCSD(T) of a molecule or a capped cluster in a triple-zeta basis, with MP2 in a quadruple-zeta one, in PySCF, 7 runs (2 to 10 atoms): 4 to 66 s each on 8 vCPUs (AMD EPYC, Intel Xeon)."]}